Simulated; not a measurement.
{"formula": "ErS2", "space_group": "P4/nmm", "property": "band gap", "method": {"name": "HSE06, without phonons or spin–orbit coupling", "program": "our DFT code", "known_error": "In our tests HSE06 closed several narrow gaps, of up to 0.3 eV, and an optical one of 0.75 eV. A zero can also be false where the real crystal has a lower symmetry."}, "notes": ["The calculation keeps the crystal's symmetry, so it could miss a gap that needs orbitals or charges to order, or atoms to pair.", "The remaining notes are on the crystal's structure and ground state.", "A real form can lie above another if it is made at high pressure or temperature. DFT can also misrank two forms, as r²SCAN puts rutile above anatase, and hcp Co above bcc.", "Er is calculated as trivalent, with its 4f electrons held in the core, so their moment and levels are left out. Its PAW file is pslibrary's, regenerated with an added f projector that was set by agreement with VASP."], "caution": "The crystal's structure or ground state is in some doubt; see the notes after the results.", "values": {"band_gap_eV": 0.0}, "structure": {"origin_choice": 2, "cell": {"a": 3.825, "c": 7.849}, "sites": [["Er", "2c", 0.25, 0.25, 0.2733], ["S", "2a", 0.75, 0.25, 0], ["S", "2c", 0.25, 0.25, 0.6317]], "relaxed_in": "r²SCAN", "starting_structure": "a calculated one from the Materials Project"}, "ground_state": {"method": "r²SCAN", "program": "our DFT code", "energy_above_hull_meV_per_atom": 94, "band_gap_eV": 0.0, "magnetic_order_without_4f_moments": "none"}, "notes_on_the_results": {"notes": ["The remaining notes are on the crystal's structure and ground state.", "Another structure of this formula, one from OQMD in space group C2/m, lies 86 meV per atom below the crystal."]}, "run_times": {"this_property": ["Our DFT code, HSE06 single point with band energies (6 atoms, 128 k-points, bands at 3 k-points): 41 s on 16 vCPUs (AMD EPYC)."]}}